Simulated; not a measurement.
{"formula": "BaEuAg2S2F2", "space_group": "P4mm", "property": "magnetic ground state among collinear orders", "method": {"name": "r²SCAN", "program": "dft", "known_error": "On compounds whose moments are Eu's in our tests, it told rightly whether a magnet has a net moment or is an antiferromagnet in 40 of 65, gave a net moment to 25 of the 51 antiferromagnets, and gave moments to all 6 that have no magnetic order. Its competing phases and elements may have used any of our builds. Put on one zero, their energies agreed within 0.13 meV per atom in nine of ten, but about one magnetic run in fifty ended in another state."}, "notes": ["The moments are spins alone, and a site's is that within a sphere whose radius is about 0.4 of its atom's shortest bond.", "The polarisation is averaged over about 0.1 eV.", "r²SCAN can make the volume of a compound of divalent Eu 5% too small.", "r²SCAN can choose the wrong magnetic order in a metal."], "caution": "Some of these results are doubtful; see the notes after them.", "values": {"magnetic_order": "ferromagnetic", "kind_of_order_is_decided_in_this_method": false, "net_moment_μB_per_formula_unit": 6.97, "magnetisation_T": 0.51, "site_moments_μB": {"Eu": 6.71}, "list_of_orders": [{"order": "parallel spins", "energy_meV_per_magnetic_atom": 0}, {"order": "spins opposed in none of the Eu–Eu pairs at 4.13 Å, none at 5.84 Å and all at 9.26 Å", "energy_meV_per_magnetic_atom": 0.1}, {"order": "spins opposed in all of the Eu–Eu pairs at 4.13 Å, none at 5.84 Å and all at 9.26 Å", "energy_meV_per_magnetic_atom": 2.8}, {"order": "spins opposed in all of the Eu–Eu pairs at 4.13 Å, none at 5.84 Å and none at 9.26 Å", "energy_meV_per_magnetic_atom": 3.1}]}, "structure": {"cell": {"a": 4.129, "c": 9.26}, "sites": [["Ag", "2c", 0.5, 0, 0], ["Ba", "1a", 0, 0, 0.347], ["Eu", "1b", 0.5, 0.5, 0.6735], ["S", "1a", 0, 0, 0.8143], ["S", "1b", 0.5, 0.5, 0.1889], ["F", "2c", 0.5, 0, 0.5241]], "relaxed_in": "r²SCAN", "starting_structure": "a calculated one from the Open Quantum Materials Database"}, "ground_state": {"method": "r²SCAN", "program": "dft", "energy_above_hull_meV_per_atom": 38}, "notes_on_the_results": {"notes": ["By their coarse meshes of k-points, the list's energies can be several meV off.", "The magnetic order is undecided, since the lowest states are too close to rank with confidence. One of them has opposed spins and no net moment, and the values are for another.", "No state is clearly lower than this one, of those found from ten collinear starts. The list's distances and energies, per Eu, are from rougher runs with fewer k-points, on the structure relaxed from parallel spins. With the full k-points, and relaxed only where that promised a gain, the best other state lies 0.1 meV per Eu lower. That is so slight that parallel spins are shown by convention. The list leaves out further states, from +3.7 up.", "It isn't a half-metal: the minority spin has a gap of 1.85 eV, but the Fermi level lies 0.28 eV above it. r²SCAN puts europium's filled 4f states too high, which often closes a gap, and then makes its magnetic order and spin polarisation unreliable. In that functional the crystal's electrons nearly fill whole bands, so the real one may well be a semiconductor."]}}